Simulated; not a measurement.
{"formula": "Sr2Rh4PdSn3", "space_group": "P-4m2", "property": "Bader charges", "method": {"name": "r²SCAN, with Bader's analysis of the density", "program": "our DFT code", "known_error": "In our tests on over 100 crystals, our DFT code's and VASP's mean charges of an element differed by 0.01 e in the median, and by about 0.3 e at most, in perchlorates, where our DFT code's match a calculation with all the electrons."}, "notes": ["Sites are numbered by element in the order of the structure's list, and are given only where an element's atoms differ by 0.05 e or more.", "A Bader charge is not an oxidation state: in a salt it's usually smaller, and in an alloy it also counts how the atoms share the space.", "Our own script averages the atoms' charges, and gives any maximum of the density on a bond between two like atoms of a non-metal or metalloid to those atoms.", "Electrons between the atoms, as in an electride, count as an atom's unless the density has a maximum there.", "The values leave out spin–orbit coupling."], "structure": {"cell": {"a": 4.424, "c": 10.941}, "sites": [["Sr", "2g", 0, 0.5, 0.2546], ["Rh", "1a", 0, 0, 0], ["Rh", "1b", 0.5, 0.5, 0], ["Rh", "2g", 0, 0.5, 0.6336], ["Pd", "1c", 0.5, 0.5, 0.5], ["Sn", "1d", 0, 0, 0.5], ["Sn", "2g", 0, 0.5, 0.8728]], "relaxed_in": "r²SCAN", "starting_structure": "a calculated one from the Alexandria database"}, "values": {"mean_charges_e": {"Sr": 1.42, "Rh": -0.81, "Pd": -0.43, "Sn": 0.28}, "charges_of_unlike_sites_e": {"Rh1": -0.76, "Rh2": -0.75, "Rh3": -0.87, "Sn1": 0.38, "Sn2": 0.23}, "mean_basin_volumes_Å3": {"Sr": 18.5, "Rh": 22.8, "Pd": 20.8, "Sn": 21.8}}, "ground_state": {"method": "r²SCAN", "program": "our DFT code", "energy_above_hull_meV_per_atom": 45, "magnetic_order": "none"}, "run_times": {"this_property": ["Our DFT code, r²SCAN single point with Bader charges (10 atoms, 384 k-points): 47 s on 4 vCPUs (AMD EPYC)."]}}